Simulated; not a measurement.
{"series": "H that takes the H off one passivated site (at H116, a dangling bond on Si, backed by two Ge and one Si) in a stack of HfO₂/SiO₂ on Si₀.₇₅Ge₀.₂₅(001), by that H", "what_changes": "that H", "about": "These values are gathered from the members' own records, and the series may have further members that aren't given here. A pair of members is compared in the methods that have both. The methods disagree on it if two put it in opposite orders, each by more than any stated margin, and it's otherwise too close to tell if one is within that margin. Signs are counted likewise. A percentage is null where the mean size is within the margin. Agreement between methods doesn't show that they're right.", "quantities": [{"quantity": "the barrier from the start, in eV", "methods_and_checks": ["Plane-wave PAW DFT, with waves that fade out about a cutoff of 510 eV and end at 561, the one k-point (¼, ¼, ¼) and 0.01 eV of Gaussian smearing. A learned potential proposed each route, and r²SCAN and HSE06 each relaxed its ends and its elastic band, unless a member's note says otherwise. The other hybrids are single points on HSE06's path, and the other functionals on r²SCAN's. Each member has its own lowest route, so the partner atoms can differ, as well as what the series changes. A route has a start and an end. Each is this route's own local minimum, with the reactants or the products side by side, and their lowest form can lie well under it. A site alone was relaxed once from the clean stack's structure, with no search for lower forms. Against 10 measured activation energies of H₂'s reaction with dangling bonds and of the H's loss, with zero-point terms, HSE06 was 0.35 eV off on average (16% of their size). That missed our marks, but beat predicting no change between like cases. The others' mean misses were: HISS 0.36 eV (17%), r²SCAN 0.39 eV (18%). At the Si and Ge of a channel, its barriers counted from H₂ in the gas were on average 0.33 eV too low (21%), and its energies to free an H atom 0.48 eV too high (18%). Some of the measured barriers count from H₂ dissolved in the oxide, which could move that first error by 0.1 eV (6%) either way. Those are all in Si, SiGe, SiC or SiO₂, and no other material's, passivant's or step's energy was checked. For HfO₂/SiO₂ on Si₀.₇₅Ge₀.₂₅(001), the HSE06 barrier for holes from amorphous HfO₂ into amorphous SiO₂, as a mean over its interfaces, is 0.54 eV (53%) under the median of 2 laboratories' measurements. "], "members": [{"member": "H in a bond of the channel, with the charge +1", "note": "The step is Si–H + H in a bond of the channel → bare Si + H₂, in a cell of charge +1. In HSE06 the program warned that an end may lie above its minimum, which would make the barrier from it too low. In HSE06 the path dips at least 0.07 eV under its end on that side of the top, so the barrier from that dip is higher.", "HSE06": 0.77, "HISS": 0.88, "r²SCAN": 0.77}, {"member": "H in a bond of the channel, with the charge −1", "note": "The step is Si–H + H in a bond of the channel → bare Si + H₂, in a cell of charge −1. In HSE06 and r²SCAN H291 starts on Si243 alone, and not midway in a bond.", "HSE06": 1.07, "HISS": 1.29, "r²SCAN": 1.0}, {"member": "a proton on an anion", "note": "The step is Si–H + H on an anion → bare Si + H₂, in a cell of charge +1. In HSE06 the program warned that an end may lie above its minimum, which would make the barrier from it too low. In HSE06 the path dips at least 0.07 eV under its end on that side of the top, so the barrier from that dip is higher.", "HSE06": 0.47, "HISS": 0.57, "r²SCAN": 0.41}], "agreement": {"margin": 0.05, "all methods": {"on_each_member's_sign": {"agree": 3, "disagree": 0}, "on_each_pair's_order": {"agree": 3, "disagree": 0}}, "HISS against HSE06": {"on_each_member's_sign": {"agree": 3, "disagree": 0}, "on_each_pair's_order": {"agree": 3, "disagree": 0}, "mean_difference": 0.143, "mean_absolute_difference_as_percent_of_the_mean_size": 18.6, "mean_absolute_difference_in_changes_between_members_as_percent_of_their_mean_size": 20.0}, "r²SCAN against HSE06": {"on_each_member's_sign": {"agree": 3, "disagree": 0}, "on_each_pair's_order": {"agree": 3, "disagree": 0}, "mean_difference": -0.0433, "mean_absolute_difference_as_percent_of_the_mean_size": 5.6, "mean_absolute_difference_in_changes_between_members_as_percent_of_their_mean_size": 11.7}}}, {"quantity": "the reverse barrier, in eV", "methods_and_checks": ["Plane-wave PAW DFT, with waves that fade out about a cutoff of 510 eV and end at 561, the one k-point (¼, ¼, ¼) and 0.01 eV of Gaussian smearing. A learned potential proposed each route, and r²SCAN and HSE06 each relaxed its ends and its elastic band, unless a member's note says otherwise. The other hybrids are single points on HSE06's path, and the other functionals on r²SCAN's. Each member has its own lowest route, so the partner atoms can differ, as well as what the series changes. A route has a start and an end. Each is this route's own local minimum, with the reactants or the products side by side, and their lowest form can lie well under it. A site alone was relaxed once from the clean stack's structure, with no search for lower forms. Against 10 measured activation energies of H₂'s reaction with dangling bonds and of the H's loss, with zero-point terms, HSE06 was 0.35 eV off on average (16% of their size). That missed our marks, but beat predicting no change between like cases. The others' mean misses were: HISS 0.36 eV (17%), r²SCAN 0.39 eV (18%). At the Si and Ge of a channel, its barriers counted from H₂ in the gas were on average 0.33 eV too low (21%), and its energies to free an H atom 0.48 eV too high (18%). Some of the measured barriers count from H₂ dissolved in the oxide, which could move that first error by 0.1 eV (6%) either way. Those are all in Si, SiGe, SiC or SiO₂, and no other material's, passivant's or step's energy was checked. For HfO₂/SiO₂ on Si₀.₇₅Ge₀.₂₅(001), the HSE06 barrier for holes from amorphous HfO₂ into amorphous SiO₂, as a mean over its interfaces, is 0.54 eV (53%) under the median of 2 laboratories' measurements. "], "members": [{"member": "H in a bond of the channel, with the charge +1", "note": "The step is Si–H + H in a bond of the channel → bare Si + H₂, in a cell of charge +1. In HSE06 the program warned that an end may lie above its minimum, which would make the barrier from it too low. In HSE06 the path dips at least 0.07 eV under its end on that side of the top, so the barrier from that dip is higher.", "HSE06": 0.2, "HISS": 0.23, "r²SCAN": 0.38}, {"member": "H in a bond of the channel, with the charge −1", "note": "The step is Si–H + H in a bond of the channel → bare Si + H₂, in a cell of charge −1. In HSE06 and r²SCAN H291 starts on Si243 alone, and not midway in a bond.", "HSE06": 0.38, "HISS": 0.47, "r²SCAN": 0.3}, {"member": "a proton on an anion", "note": "The step is Si–H + H on an anion → bare Si + H₂, in a cell of charge +1. In HSE06 the program warned that an end may lie above its minimum, which would make the barrier from it too low. In HSE06 the path dips at least 0.07 eV under its end on that side of the top, so the barrier from that dip is higher.", "HSE06": 0.5, "HISS": 0.51}], "agreement": {"margin": 0.05, "all methods": {"on_each_member's_sign": {"agree": 3, "disagree": 0}, "on_each_pair's_order": {"agree": 1, "disagree": 1, "too_close_to_tell": 1}}, "HISS against HSE06": {"on_each_member's_sign": {"agree": 3, "disagree": 0}, "on_each_pair's_order": {"agree": 2, "disagree": 0, "too_close_to_tell": 1}, "mean_difference": 0.0433, "mean_absolute_difference_as_percent_of_the_mean_size": 12.0, "mean_absolute_difference_in_changes_between_members_as_percent_of_their_mean_size": 26.7}, "r²SCAN against HSE06": {"on_each_member's_sign": {"agree": 2, "disagree": 0}, "on_each_pair's_order": {"agree": 0, "disagree": 1}, "mean_difference": 0.05, "mean_absolute_difference_as_percent_of_the_mean_size": 44.8, "mean_absolute_difference_in_changes_between_members_as_percent_of_their_mean_size": 144.4}}}, {"quantity": "the reaction energy, in eV", "methods_and_checks": ["Plane-wave PAW DFT, with waves that fade out about a cutoff of 510 eV and end at 561, the one k-point (¼, ¼, ¼) and 0.01 eV of Gaussian smearing. A learned potential proposed each route, and r²SCAN and HSE06 each relaxed its ends and its elastic band, unless a member's note says otherwise. The other hybrids are single points on HSE06's path, and the other functionals on r²SCAN's. Each member has its own lowest route, so the partner atoms can differ, as well as what the series changes. A route has a start and an end. Each is this route's own local minimum, with the reactants or the products side by side, and their lowest form can lie well under it. A site alone was relaxed once from the clean stack's structure, with no search for lower forms. Against 10 measured activation energies of H₂'s reaction with dangling bonds and of the H's loss, with zero-point terms, HSE06 was 0.35 eV off on average (16% of their size). That missed our marks, but beat predicting no change between like cases. The others' mean misses were: HISS 0.36 eV (17%), r²SCAN 0.39 eV (18%). At the Si and Ge of a channel, its barriers counted from H₂ in the gas were on average 0.33 eV too low (21%), and its energies to free an H atom 0.48 eV too high (18%). Some of the measured barriers count from H₂ dissolved in the oxide, which could move that first error by 0.1 eV (6%) either way. Those are all in Si, SiGe, SiC or SiO₂, and no other material's, passivant's or step's energy was checked. For HfO₂/SiO₂ on Si₀.₇₅Ge₀.₂₅(001), the HSE06 barrier for holes from amorphous HfO₂ into amorphous SiO₂, as a mean over its interfaces, is 0.54 eV (53%) under the median of 2 laboratories' measurements. "], "members": [{"member": "H in a bond of the channel, with the charge +1", "note": "The step is Si–H + H in a bond of the channel → bare Si + H₂, in a cell of charge +1. In HSE06 the program warned that an end may lie above its minimum, which would make the barrier from it too low. In HSE06 the path dips at least 0.07 eV under its end on that side of the top, so the barrier from that dip is higher.", "HSE06": 0.57, "HISS": 0.65, "r²SCAN": 0.38}, {"member": "H in a bond of the channel, with the charge −1", "note": "The step is Si–H + H in a bond of the channel → bare Si + H₂, in a cell of charge −1. In HSE06 and r²SCAN H291 starts on Si243 alone, and not midway in a bond.", "HSE06": 0.69, "HISS": 0.81, "r²SCAN": 0.7}, {"member": "a proton on an anion", "note": "The step is Si–H + H on an anion → bare Si + H₂, in a cell of charge +1. In HSE06 the program warned that an end may lie above its minimum, which would make the barrier from it too low. In HSE06 the path dips at least 0.07 eV under its end on that side of the top, so the barrier from that dip is higher.", "HSE06": -0.03, "HISS": 0.06}], "agreement": {"margin": 0.05, "all methods": {"on_each_member's_sign": {"agree": 2, "disagree": 0, "too_close_to_tell": 1}, "on_each_pair's_order": {"agree": 3, "disagree": 0}}, "HISS against HSE06": {"on_each_member's_sign": {"agree": 2, "disagree": 0, "too_close_to_tell": 1}, "on_each_pair's_order": {"agree": 3, "disagree": 0}, "mean_difference": 0.0967, "mean_absolute_difference_as_percent_of_the_mean_size": 22.5, "mean_absolute_difference_in_changes_between_members_as_percent_of_their_mean_size": 5.6}, "r²SCAN against HSE06": {"on_each_member's_sign": {"agree": 2, "disagree": 0}, "on_each_pair's_order": {"agree": 1, "disagree": 0}, "mean_difference": -0.09, "mean_absolute_difference_as_percent_of_the_mean_size": 15.9, "mean_absolute_difference_in_changes_between_members_as_percent_of_their_mean_size": 166.7}}}]}